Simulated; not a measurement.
{"formula": "Rb2TlCu2F7", "space_group": "I4/mmm", "property": "band gap", "method": {"name": "HSE06, without phonons or spin–orbit coupling", "program": "dft", "known_error": "In our tests on 44 magnetic insulators of 3d metals, HSE06 missed the measured gap, mostly an edge of absorption, by 0.7 eV on average, and was usually too wide."}, "notes": ["Spin–orbit coupling, which is left out, may narrow this gap.", "In our tests on 202 insulators with thallium, it took 0.15 eV off the gap in the median, and up to 1.0.", "Excitations within a partly filled d shell can absorb light far below this gap.", "HSE06 with spin–orbit coupling isn't set up here for magnets.", "Coordinates of k are in the reciprocal axes of the conventional cell.", "The remaining notes are on the crystal's structure and ground state.", "Without a U, r²SCAN can turn an insulating oxide or halide with moments into a metal.", "r²SCAN can give a metal moments that are too large, or that the real one lacks, and can choose the wrong order."], "caution": "The crystal's structure or ground state is in some doubt; see the notes after the results.", "values": {"band_gap_eV": 2.76, "gap_type": "indirect", "valence_top_at": "zone-boundary point k = (0.5, 0.5, 0)", "conduction_bottom_at": "Γ", "least_direct_gap_eV": 3.67, "least_direct_gap_at": "zone-boundary point k = (0.5, 0.5, 0.5)", "band_gap_with_spin_orbit_eV": null, "sizes_of_the_largest_moments_within_atomic_spheres_μB": {"Cu": 0.84}}, "structure": {"cell": {"a": 4.175, "c": 21.237}, "sites": [["Rb", "4e", 0, 0, 0.1829], ["Tl", "2a", 0, 0, 0], ["Cu", "4e", 0, 0, 0.4073], ["F", "2b", 0, 0, 0.5], ["F", "4e", 0, 0, 0.3167], ["F", "8g", 0, 0.5, 0.0935]], "relaxed_in": "r²SCAN", "starting_structure": "a calculated one from the Alexandria database"}, "ground_state": {"method": "r²SCAN", "program": "dft", "energy_above_hull_meV_per_atom": 45, "band_gap_eV": 0.0, "band_gap_with_spin_orbit_eV": 0.0, "magnetic_order": "antiferromagnetic"}, "notes_on_the_results": {"notes": ["The structure was relaxed as a metal's, since r²SCAN leaves it no gap.", "The remaining notes are on the crystal's structure and ground state.", "The Cu ions lie on a symmetry axis and, by a rough count from the net moment, may have their d level partly filled, and no run started from a Jahn–Teller distortion that alternates from ion to ion. So r²SCAN could have missed a gap that needs such a distortion, or an order of the orbitals or charges."]}, "run_times": {"this_property": ["HSE06 single point with band energies (12 atoms, 147 k-points, bands at 3 k-points, spin-polarised): 92 s on 16 vCPUs (Intel Xeon)."]}}